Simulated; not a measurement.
{"formula": "Cu2AlBS4", "space_group": "I-4", "property": "second-order optical susceptibility", "method": {"name": "r²SCAN perturbation theory to third order, for the electrons at low frequency with the ions held", "program": "The DFT code for the response for the crystal's structure, with our own scripts for the figures over directions", "known_error": "In our tests on 17 crystals with gaps over 1.5 eV in r²SCAN, a main entry was typically 15% from the one measured with infrared light and at worst 3 times it, in NaNO₂, and small entries were far rougher."}, "notes": ["The response has local fields but no excitons, and keeps r²SCAN's own gap, which is about 2.1 eV on its k-mesh, though a mesh can miss the band edges.", "d is half of χ⁽²⁾, in Voigt's notation with x, y and z along a, b and c. Symmetry, and Kleinman's at low frequency, gives the entries that aren't listed, and all change sign in the inverted crystal.", "A powder's d is Kurtz and Perry's root mean square over orientations, which ignores phase matching. The largest d is a size, without its sign.", "Miller's ratio is the powder's d over the cube of the mean linear susceptibility.", "Copper's filled 3d levels lie too high in r²SCAN, which often makes the gap far too narrow, so the electrons' response may be several times too large.", "The remaining notes are on the crystal's structure and ground state.", "r²SCAN puts Cu's and Ag's filled d levels too high, so such a compound's gap is typically 0.6 to 1.1 eV too narrow, and can close."], "structure": {"cell": {"a": 5.122, "c": 9.85}, "sites": [["Cu", "2a", 0, 0, 0], ["Cu", "2c", 0, 0.5, 0.25], ["Al", "2b", 0, 0, 0.5], ["B", "2d", 0, 0.5, 0.75], ["S", "8g", 0.2192, 0.2794, 0.6362]], "relaxed_in": "r²SCAN", "starting_structure": "a calculated one, made by putting other elements into a structure from the Materials Project or the Crystallography Open Database and relaxing it with the learned potential PET-OMat"}, "values": {"powder_d_pm_per_V": 5.55, "largest_d_with_pump_and_harmonic_polarised_alike_pm_per_V": 7.58, "light_polarised_for_that_d": "at θ = 55° from z and φ = 12° from x", "d_pm_per_V": {"d31": -5.95, "d14": -2.77}, "refractive_indices_for_light_polarised": {"across c": 2.621, "along c": 2.586}, "miller_ratio_pm_per_V": 0.028}, "ground_state": {"method": "r²SCAN", "program": "dft", "energy_above_hull_meV_per_atom": 12, "magnetic_order": "none"}, "notes_on_the_results": {"notes": ["The structure was relaxed with older ones."]}, "run_times": {"this_property": ["r²SCAN DFPT Raman tensors and χ⁽²⁾ with their ground state (8 atoms, 5×5×5 k-mesh, further k-points of its own for the field's response): 3.6 min on 16 vCPUs (Intel Xeon)."]}}